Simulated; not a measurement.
{"formula": "Ba5As2O2", "space_group": "Fmmm", "property": "effective masses", "method": {"name": "r²SCAN+rVV10 without spin–orbit coupling or phonons, as the bare bands' conductivity masses, averaged over each edge's carriers at 300 K", "program": "The DFT code and BoltzTraP2 26.3.1", "known_error": "In our tests against HSE06 with spin–orbit coupling, r²SCAN's mean masses were 8% off for the electrons of 12 semiconductors and 13% off for the holes of nine, which were mostly too light."}, "notes": ["A carrier's mass is the harmonic mean over directions.", "The distance to the next band is the least at one k-point, among the states within 0.1 eV of the edge.", "Coordinates of k are in the reciprocal axes of the conventional cell."], "caution": "Some of these results are doubtful; see the notes after them.", "structure": {"cell": {"a": 10.303, "b": 10.439, "c": 21.381}, "sites": [["Ba", "8f", 0.25, 0.25, 0.25], ["Ba", "8h", 0, 0.1749, 0], ["Ba", "8i", 0, 0, 0.2383], ["Ba", "16n", 0.2251, 0, 0.3911], ["As", "16m", 0, 0.2343, 0.3565], ["O", "8d", 0.25, 0, 0.25], ["O", "8g", 0.1747, 0, 0]], "relaxed_in": "r²SCAN+rVV10", "starting_structure": "a calculated one from the Alexandria database"}, "values": {"electron_mass_mₑ": 0.37, "electron_masses_by_direction_mₑ": {"along c": 0.32, "along a": 0.35, "along b": 0.45}, "electron_density_of_states_mass_mₑ": 0.33, "effective_density_of_conduction_states_at_300_K_per_cm3": 4.8e+18, "conduction_bottom_at": "Γ", "distance_to_the_next_conduction_band_eV": 0.22, "hole_mass_mₑ": 0.88, "hole_masses_by_direction_mₑ": {"along c": 0.6, "along a": 1.1, "along b": 1.2}, "hole_density_of_states_mass_mₑ": 2.2, "effective_density_of_valence_states_at_300_K_per_cm3": 8.3e+19, "valence_top_at": "near k = (0.37, 0, 0)", "distance_to_the_next_valence_band_eV": 0.0}, "ground_state": {"method": "r²SCAN+rVV10", "program": "dft", "energy_above_hull_meV_per_atom": 31, "magnetic_order": "none"}, "notes_on_the_results": {"notes": ["HSE06 puts the valence top at zone-boundary point k = (0, 0, 1), so the holes' masses may differ from these.", "The remaining notes are on the crystal's structure and ground state.", "Another structure of this formula, one from OQMD in space group Ima2, lies 10 meV per atom below the crystal.", "At its size, the gap in r²SCAN+rVV10 is typically 20 to 40% too narrow, by our tests, and can be under half the real one."]}, "run_times": {"this_property": ["r²SCAN+rVV10 single point with band energies, 6 runs (18 atoms, 45 k-points): from 13 s (bands at 27 k-points) to 56 s (bands at 320 k-points) on 16 vCPUs (AMD EPYC), summing to 4.0 min.", "r²SCAN+rVV10 single point with band energies (18 atoms, 45 k-points, bands at 1 k-point): 18 s on 4 vCPUs (AMD EPYC).", "BoltzTraP2, band interpolation and Boltzmann transport (18 atoms, 7 bands, 667 irreducible k-points): 13 s on 4 vCPUs (AMD EPYC).", "Together these used 67 vCPU-minutes."]}}